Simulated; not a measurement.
{"formula": "TlBiS2", "space_group": "R-3m", "property": "point defect", "of": {"defect": "Pb on Tl's site"}, "method": {"name": "r²SCAN+rVV10 supercell at one k-point, searched from several starting structures in PBEsol, corrected for its size, and set against HSE06's band edges", "program": "VASP 6.6.1, with our DFT code for the band edges and the permittivity, and pydefect 0.10.1 for the correction"}, "notes": ["Charges from +1 to −1 were calculated, in a supercell of 48 atoms whose images lie 11.3 Å apart. There, at one mean-value k-point, away from Γ, VASP relaxed ten defect structures with PBEsol, and then, with r²SCAN+rVV10, the best at each charge that the defect held. A relaxation stops, often at its first step in the second functional, once it is predicted to gain under 4 meV more in the first or 8 meV in the second, and that gain is counted. One that runs out of steps may have up to 50 meV left. The size correction (after Kumagai and Oba) uses a static permittivity of 63 to 101 by axis.", "Only the nearest neighbours are listed, so longer bonds may be left out.", "The remaining notes are on the crystal's structure and ground state.", "The ground state's two gaps alone don't show whether spin–orbit coupling has inverted the bands.", "Without spin–orbit coupling, the gap in r²SCAN+rVV10 of a compound of Pb, Bi or Po can be far wider than the real one, as it is in PbTe and Bi₂Te₃.", "With spin–orbit coupling a gap in r²SCAN+rVV10 is usually too narrow, unless the bands are inverted, so it needn't be nearer the real one than the gap without."], "values": {"host_band_gap_eV": 0.83, "stable_charges": [1, 0], "transition_levels": [{"charges": "+1/0", "above_valence_band_eV": 0.83, "below_conduction_band_eV": 0.0, "kind": "shallow donor"}], "formation_energy_with_fermi_level_at_valence_band_top_eV": {"+1": -0.4, "0": 0.43}, "formation_energy_with_fermi_level_in_mid_gap_eV": 0.02, "growth_for_these_energies": {"favours_the_defect": "most", "chemical_potentials_from_elements_at_0_K_eV": {"Pb": -0.58, "Tl": -0.48}, "in_equilibrium_with": ["elemental Bi", "solid PbS from the Materials Project", "solid PbBi₂S₄ from the Materials Project"]}}, "structure": {"cell": {"a": 4.095, "c": 22.098}, "sites": [["Tl", "3a", 0, 0, 0], ["Bi", "3b", 0, 0, 0.5], ["S", "6c", 0, 0, 0.2376]], "relaxed_in": "r²SCAN+rVV10", "starting_structure": "a measured one from the Crystallography Open Database"}, "ground_state": {"method": "r²SCAN+rVV10", "program": "our DFT code", "energy_above_hull_meV_per_atom": 0, "magnetic_order": "none"}, "notes_on_the_results": {"notes": ["Aligned by the mean electrostatic potential, HSE06's valence-band top lies 0.15 eV below r²SCAN+rVV10's, and its conduction-band bottom 0.07 eV above r²SCAN+rVV10's, whose gap is 0.61 eV with the supercell's settings. These values leave out spin–orbit coupling, which narrows the ground state's gap by 0.52 eV. Unless it is said below, a deep level stays put while those edges move, so its depth changes by that edge's shift.", "The level (+1/0) is shallow: no deeper state of its electron was found by a search that began in PBEsol, and a hydrogen-like model with a calculated band mass of 0.2 free-electron masses binds it by under 0.01 eV.", "At a charge of +1, it has 6 S at 3.02 to 3.06 Å, where Tl had 6 S at 3.17 Å.", "Spin–orbit coupling is left out, and could move a level in the 6p shell of Pb by half an eV or more, though hardly one in its 6s shell. At a charge of −1 the extra electrons spread widely from each of the search's usual starting structures that settled in PBEsol, whose conduction band lies too low. So four distorted starting structures were relaxed again at a k-point where that band lies 0.40 eV higher. None gave a settled structure with those electrons localised in the gap. A DX centre isn't ruled out.", "With the Fermi level less than 0.40 eV above the valence-band top its energy is below zero, so it would form until it had pushed the Fermi level back."], "on_the_method": {"known_error": "Twenty donors' levels were 0.15 eV from measured ones on average, but the seven deeper than 0.1 eV were 0.4 off and the worst 1.4; formation energies were 0.5 eV off for Schottky and Frenkel pairs, nearly all in halides, and a like calculation of neutral oxygen vacancies was 0.8 eV off."}}, "run_times": {"this_property": ["Our DFT code, r²SCAN single point, 2 runs (4 atoms): 3 s (100 k-points) and 3 s (392 k-points) on 4 vCPUs (AMD EPYC).", "Our DFT code, r²SCAN single point with band energies, 2 runs (4 atoms, 256 k-points): 3 s (bands at 14 k-points) and 5 s (bands at 150 k-points) on 4 vCPUs (AMD EPYC).", "Our DFT code, HSE06 single point with band energies (4 atoms, 196 k-points, bands at 1 k-point): 44 s on 16 vCPUs (Intel Xeon).", "Our DFT code, r²SCAN single point with band energies (4 atoms, 196 k-points, bands at 4 k-points): 7 s on 4 vCPUs (Intel Xeon).", "Our DFT code, r²SCAN DFPT Γ-point phonons, permittivity and Born charges with their ground state (4 atoms, 392 k-points, further k-points of its own for the field's response): 30 s on 16 vCPUs (Intel Xeon).", "Our DFT code, r²SCAN DFPT Γ-point phonons with their ground state (4 atoms, 1,728 k-points): 38 s on 16 vCPUs (Intel Xeon).", "pydefect, finite-size charge corrections, 9 runs: 2 to 4 s each on 4 vCPUs, summing to 25 s.", "Its runs, timed or not, include those on the perfect crystal, and any on an element, but not those behind its hull of competing phases."]}}